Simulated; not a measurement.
{"formula": "Na4SrF6", "space_group": "R-3c", "property": "band gap", "method": {"name": "HSE06, without phonons or spin–orbit coupling, but for the values that name the coupling", "program": "dft"}, "caution": "The crystal's structure or ground state is in some doubt; see the notes after the results.", "structure": {"cell": {"a": 10.473, "c": 12.281}, "sites": [["Na", "6a", 0, 0, 0.25], ["Na", "18e", 0.276, 0, 0.25], ["Sr", "6b", 0, 0, 0], ["F", "36f", 0.1125, 0.1926, 0.3699]], "relaxed_in": "r²SCAN", "starting_structure": "a guess, made by putting other elements into a known structure and scaling its cell"}, "values": {"band_gap_eV": 6.86, "gap_type": "direct", "valence_top_at": "Γ", "conduction_bottom_at": "Γ", "least_direct_gap_eV": 6.86, "band_gap_with_spin_orbit_eV": 6.84}, "ground_state": {"method": "r²SCAN", "program": "dft", "energy_above_hull_meV_per_atom": 225, "band_gap_eV": 5.53, "magnetic_order": "none"}, "notes_on_the_results": {"notes": ["The gap with spin–orbit coupling is HSE06's, less the 0.02 eV that the coupling takes from the gap in r²SCAN on this structure.", "The remaining notes are on the crystal's structure and ground state.", "The crystal's relaxation moved far from the starting structure."], "on_the_method": {"known_error": "In our tests on 19 halides to which it gave over 6 eV, HSE06 was 2 eV narrower than the measured gap on average."}}, "run_times": {"this_property": ["HSE06 single point with band energies (22 atoms, 3×3×3 k-mesh, bands at 3 k-points): 25 s on 16 vCPUs (Intel Xeon).", "r²SCAN+SOC single point with band energies (22 atoms, 32 k-points, with a search for the band edges over many further k-points): 20 s on 16 vCPUs (Intel Xeon).", "Together these used 12 vCPU-minutes.", "Of these, the runs added for a study of the band edges with spin–orbit coupling (methods run: r²SCAN+SOC) used 5.3 vCPU-minutes.", "A calculation may also rest on runs that weren't added for it."]}}